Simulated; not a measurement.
{"series": "Co(C2H5)Cl* → Co(C2H4)Cl* + H*, on the clean faces of conductors", "what_changes": "the face", "about": "These values are gathered from the members' own records, and the series may have further members that aren't given here. A pair of members is compared in the methods that have both. The methods disagree on it if two put it in opposite orders, each by more than any stated margin, and it's otherwise too close to tell if one is within that margin. Signs are counted likewise. A percentage is null where the mean size is within the margin. Agreement between methods doesn't show that they're right.", "quantities": [{"quantity": "the reaction's energy, in eV", "methods_and_checks": ["Plane-wave PAW DFT. rev-vdW-DF2 made the structures and vibrations, from starts that learned potentials proposed, and r²SCAN+rVV10, optB88-vdW and RPBE are single points on those structures. optB88-vdW is close kin to rev-vdW-DF2, so their agreement shows little, and RPBE has no dispersion, so it binds large fragments too weakly. A star marks what is adsorbed. Each fragment is alone in its cell on a clean face, where a film that grows is crowded and rough. Energies are electronic, with no zero-point energy unless they say so. Against 9 binding energies of H, O and small molecules on Ru, Rh and Ir, derived from measurements, the mean absolute error was 0.33 eV (29% of the mean size) in rev-vdW-DF2, 0.49 (43%) in r²SCAN+rVV10, 0.33 (29%) in optB88-vdW and 0.29 (25%) in RPBE. In rev-vdW-DF2, all of them were too strong. RPBE's error is mostly that of NH₃ and two alkanes, which it binds too weakly or not at all. In rev-vdW-DF2, 7 differences between them of over 0.2 eV (0.61 on average) were 25% off, and 100% had the right sign. So rev-vdW-DF2 missed our pass mark (0.2 eV and 25%, with differences under 50% off and 85% right in sign). Trends between faces are barely tested. No measured case had a halogen, a precursor or a large ligand, or was on Mo or a compound. In all 26 whole reactions that were checked against tabulated enthalpies (of metal halides, carbonyls and RuO₄), all four methods put the way from the gaseous precursor to the film too far uphill, by a mean 1.6 to 1.9 eV a molecule (47% to 57% of the mean size). Their spread doesn't show this error, and how it's shared among the steps is unknown."], "members": [{"member": "Co(0001)", "rev-vdW-DF2": -0.46, "r²SCAN+rVV10": -0.41, "optB88-vdW": -0.31, "RPBE": -0.07}, {"member": "CoAl(110)", "note": "Co(C2H5)Cl* has a moment, but r²SCAN+rVV10 would make the whole slab a magnet. So that method ran without spin, and its energy includes rev-vdW-DF2's change with spin, of -0.36 eV. Co(C2H5)Cl* had the program's warning on its electronic state: unconfirmed state.", "rev-vdW-DF2": -0.7, "optB88-vdW": -0.45, "RPBE": 0.05}]}, {"quantity": "the barrier, as the rise from the reactants to the highest of them, the top and the products, in eV", "methods_and_checks": ["Plane-wave PAW DFT. rev-vdW-DF2 made the structures and vibrations, from starts that learned potentials proposed, and r²SCAN+rVV10, optB88-vdW and RPBE are single points on those structures. optB88-vdW is close kin to rev-vdW-DF2, so their agreement shows little, and RPBE has no dispersion, so it binds large fragments too weakly. A star marks what is adsorbed. Each fragment is alone in its cell on a clean face, where a film that grows is crowded and rough. Energies are electronic, with no zero-point energy unless they say so. Against 15 barriers of small molecules on Ru, Rh, Ir and NiAl, derived from measurements (three are those of functionals that match molecular beams, one of them RPBE), the mean absolute error was 0.41 eV (46% of the mean size) in rev-vdW-DF2, 0.50 (55%) in r²SCAN+rVV10, 0.35 (39%) in optB88-vdW and 0.16 (18%) in RPBE. On average rev-vdW-DF2 put the 7 from the gas 0.56 eV (77%) too low, the 5 splittings on the surface 0.29 eV (31%) too low and the 3 recombinations 0.28 eV (22%) too high. In rev-vdW-DF2, 29 differences between them of over 0.2 eV (0.87 on average) were 58% off, and 86% had the right sign. So rev-vdW-DF2 missed our pass mark (0.2 eV and 25%, with differences under 50% off and 85% right in sign). RPBE met it. Trends between faces are barely tested. No measured case had a halogen, a precursor or a large ligand, or was on Mo or a silicide. In all 26 whole reactions that were checked against tabulated enthalpies (of metal halides, carbonyls and RuO₄), all four methods put the way from the gaseous precursor to the film too far uphill, by a mean 1.6 to 1.9 eV a molecule (47% to 57% of the mean size). Their spread doesn't show this error, and how it's shared among the steps is unknown."], "members": [{"member": "Co(0001)", "rev-vdW-DF2": 0.6, "r²SCAN+rVV10": 0.56, "optB88-vdW": 0.67, "RPBE": 0.8}, {"member": "CoAl(110)", "note": "Co(C2H5)Cl* has a moment, but r²SCAN+rVV10 would make the whole slab a magnet. So that method ran without spin, and its energy includes rev-vdW-DF2's change with spin, of -0.36 eV. Co(C2H5)Cl* had the program's warning on its electronic state: unconfirmed state. The top has a moment, but r²SCAN+rVV10 would make the whole slab a magnet. So that method ran without spin, and its energy includes rev-vdW-DF2's change with spin, of -0.01 eV. The top had the program's warning on its electronic state: unconfirmed state. ", "rev-vdW-DF2": 0.43, "optB88-vdW": 0.58, "RPBE": 0.82}]}]}